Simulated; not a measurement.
{"formula": "Ba2CaTeO6", "space_group": "Fm-3m", "property": "thermal expansion", "method": {"name": "the quasi-harmonic approximation to first order (Grüneisen's relation), by finite displacements in r²SCAN", "program": "The DFT code for the forces and stresses, with our own scripts for the phonons and their sums", "known_error": "In our test of r²SCAN on 31 insulators without moments, mostly simple and all bonded in three dimensions, the mean coefficient near 300 K was typically 9% from the measured one, and nine in ten were within 20%."}, "notes": ["The phonons are frozen waves at 3 special wavevectors, in supercells of up to 40 atoms, with the crystal pulled and pushed by up to 0.8%.", "The modes and the stiffness are kept as at 0 K, so above 300 K a real crystal's coefficient usually rises further than these do.", "The full quasi-harmonic approximation, which lets the crystal soften as it swells, tends to overshoot in insulators. Here the full approximation takes each frequency as a straight line in the strain. In our test on seven cubic crystals, a fifth to a third of its rise over the first-order value came from that simplification.", "The listed modes are at the volume of 0 K, and their Grüneisen parameters are for pressure from all sides. A single mode's is less sure than a group's, above all at a low frequency.", "Left out are defects, melting and other changes of phase, and any anharmonicity beyond the modes' shift with strain.", "A mean coefficient is over the directions, and at one temperature unless a range is named. The bulk moduli are Reuss's bound. Those at 0 and 300 K are the static lattice's at those temperatures' volumes, so they have only the softening that comes from swelling. The modes are grouped by frequency, and their Grüneisen parameters are weighted by heat capacity. Those, the thermal pressures and any compliances are at the volume of 0 K with zero-point motion, and the mean coefficient is the thermal pressure over three times the modulus there.", "Wavevectors q are in the reciprocal axes of the conventional cell.", "The values leave out spin–orbit coupling.", "The remaining notes are on the crystal's structure and ground state.", "The gap in r²SCAN is typically 20 to 30% too narrow, by our tests."], "structure": {"cell": {"a": 8.409}, "sites": [["Ba", "8c", 0.25, 0.25, 0.25], ["Ca", "4a", 0, 0, 0], ["Te", "4b", 0.5, 0.5, 0.5], ["O", "24e", 0.2705, 0, 0]], "relaxed_in": "r²SCAN", "starting_structure": "a calculated one from the Materials Project"}, "values": {"mean_linear_expansion_at_300_K_1e-6_per_K": 10.6, "mean_linear_expansion_by_temperature_1e-6_per_K": {"100 K": 6.8, "200 K": 9.4, "300 K": 10.6, "400 K": 11.3, "500 K": 11.7, "700 K": 12.0, "1000 K": 12.2, "1300 K": 12.3}, "mean_linear_expansion_from_300_to_1000_K_1e-6_per_K": 11.8, "fully_quasi_harmonic_expansion_at_300_K_1e-6_per_K": 11.3, "mean_gruneisen_parameter_at_300_K": 1.63, "mean_frequency_by_third_of_the_modes_cm-1": {"lowest": 100, "middle": 265, "highest": 560}, "gruneisen_parameter_by_third_of_the_modes": {"lowest": 2.4, "middle": 1.2, "highest": 1.0}, "part_of_mean_expansion_by_third_of_the_modes_1e-6_per_K": {"lowest": 6.2, "middle": 2.9, "highest": 1.5}, "thermal_pressure_at_300_K_MPa_per_K": 3.6, "zero_point_swelling_percent_of_volume": 0.68, "volume_at_300_K_Å3_per_atom": 15.06, "density_at_300_K_g_per_cm3": 5.93, "static_bulk_modulus_GPa": 118, "bulk_modulus_at_0_K_GPa": 114, "bulk_modulus_at_300_K_GPa": 111, "heat_capacity_at_constant_pressure_at_300_K_J_per_K_mol_atoms": 20.4, "specific_heat_at_300_K_J_per_g_K": 0.38, "calculated_wavevectors": [{"at": "q = (1/2, 0, 0)", "percent_of_zone": 25.0, "modes_as_cm-1_and_gruneisen_parameter": [[57, 2.0], [57, 2.0], [66, 3.2], [90, 2.7], [96, 2.8], [96, 2.8], [99, 1.8], [114, 2.6], [114, 2.6], [117, 1.8], [117, 1.8], [179, 1.92], [256, 1.57], [256, 1.57], [266, 1.59], [267, 1.02], [267, 1.02], [268, 0.75], [373, 0.58], [373, 0.58], [392, 0.5], [392, 0.5], [411, 0.63], [454, 0.56], [592, 1.61], [611, 1.54], [644, 1.5], [644, 1.5], [717, 1.25], [738, 1.19]]}, {"at": "q = (1/2, 1/2, 0)", "percent_of_zone": 50.0, "modes_as_cm-1_and_gruneisen_parameter": [[71, 2.5], [77, 2.4], [85, 2.9], [90, 2.8], [99, 2.5], [106, 2.1], [113, 1.6], [121, 2.0], [127, 1.5], [132, 3.1], [132, 1.9], [169, 1.9], [247, 1.28], [258, 2.0], [263, 1.62], [269, 1.29], [270, 0.74], [289, 0.76], [371, 0.34], [374, 0.58], [383, 0.58], [385, 0.52], [432, 0.58], [447, 0.57], [601, 1.54], [605, 1.56], [637, 1.53], [644, 1.49], [726, 1.24], [735, 1.21]]}, {"at": "W", "percent_of_zone": 25.0, "modes_as_cm-1_and_gruneisen_parameter": [[77, 3.0], [78, 3.0], [86, 3.0], [86, 3.0], [104, 1.9], [112, 2.2], [129, 1.8], [129, 1.8], [141, 0.8], [141, 0.8], [144, 2.5], [168, 1.4], [247, 1.74], [251, 2.26], [251, 2.26], [278, 0.77], [278, 0.77], [290, 0.82], [372, 0.58], [381, 0.56], [381, 0.56], [381, 0.37], [449, 0.6], [449, 0.6], [598, 1.57], [621, 1.54], [645, 1.49], [645, 1.49], [715, 1.24], [728, 1.2]]}]}, "measured": ["Measured: density 6.04 g/cm³ (perovskite-type, X-ray density)."], "ground_state": {"method": "r²SCAN", "program": "dft", "energy_above_hull_meV_per_atom": 0, "magnetic_order": "none"}, "notes_on_the_results": {"notes": ["As a check, a set that samples the zone more coarsely (2 special wavevectors, in supercells of up to 20 atoms) gives a mean coefficient of 10.7 × 10⁻⁶/K and a mean Grüneisen parameter of 1.65, both at 300 K. Both sets were chosen by the learned potentials PET-MAD and PET-OMat, which give 9.5 and 12.4 × 10⁻⁶/K for the mean coefficient at 300 K, on structures that the potentials relaxed and DFT didn't.", "In the coarser set of wavevectors, the Grüneisen parameters of the groups of modes differ by up to 0.10, and their mean frequencies by up to 1%.", "No mode at these wavevectors has a negative Grüneisen parameter.", "In DFT the crystal has no imaginary mode at the wavevectors that were calculated for these numbers, near the volume that zero-point motion gives it. It is stable throughout the zone in the learned potentials PET-MAD and PET-OMat, on structures that the potentials relaxed and DFT didn't. But in the learned potential PET-OMAD, which relaxes the structure in place of DFT, the crystal has an imaginary mode of 67i cm⁻¹ at rest or under a slight strain. None of the distortions that DFT tried, which a separate search in learned potentials chose and which were frozen in with nothing relaxed, lowers its energy by as much as 0.3 meV per atom. If it has a very soft mode after all, so few wavevectors miss what that adds.", "A separate calculation of its harmonic spectrum, by frozen waves, found no imaginary mode at its own wavevectors."]}, "run_times": {"this_property": ["The learned potential PET-OMAD, relaxation, and quasi-harmonic phonons in supercells (10-atom unit cell): 31 s on 4 vCPUs (AMD EPYC).", "The learned potential PET-MAD, relaxation, and quasi-harmonic phonons in supercells (10-atom unit cell): 51 s on 4 vCPUs (AMD EPYC).", "The learned potential PET-OMat, relaxation, and quasi-harmonic phonons in supercells (10-atom unit cell): 31 s on 4 vCPUs (AMD EPYC).", "The learned potential PET-MAD, search for soft phonons and shears in small supercells, with nothing relaxed (10-atom unit cell, 3 irreducible q-points): 40 s on 4 vCPUs (AMD EPYC).", "The learned potential PET-OMat, search for soft phonons and shears in small supercells, with nothing relaxed (10-atom unit cell, 3 irreducible q-points): 29 s on 4 vCPUs (AMD EPYC).", "r²SCAN single point, 29 runs: from 5 s (10 atoms, 6×6×6 k-mesh) to 27 s (20 atoms, 36 k-points) on 4 vCPUs, summing to 7.7 min.", "r²SCAN single point, 26 runs: from 6 s (20 atoms, 200 k-points) to 23 s (40 atoms, 3×3×3 k-mesh) on 16 vCPUs, summing to 6.3 min.", "Together these used 2.4 vCPU-hours."]}}